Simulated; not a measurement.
{"what": "The passage of one Li atom through monolayer h-BN with no defect, at 2% biaxial tension.", "series": ["Metals through monolayer h-BN with no defect, at 2% biaxial tension (the metal changes)", "Li through monolayer h-BN with no defect, under biaxial tension (the strain changes)"], "method": "Plane-wave PAW DFT in our DFT code, with a smooth cutoff about 510 eV, Gaussian smearing of 0.01 eV, a dipole correction and a search for lower electronic states at each minimum and top. Structures, and every value that names no other method, are from r²SCAN+rVV10 on Γ alone, at its own lattice constant. The values of HSE06+rVV10, rev-vdW-DF2, RPBE are single points at those structures, and not their own minima or saddles. HSE06's rVV10 has our DFT code's own fitted damping. RPBE has no dispersion. The periodic cell is neutral, with one guest, and the sheet free-standing, with no substrate, metal film or field. Energies are static, with no zero-point or thermal terms, and with collinear spin and no spin–orbit coupling.", "search": "The learned potential PET-MAD-S 1.6 proposed the structures: it dropped the atom on up to ten spots of each face (or of one, where they're alike) and put it at 16 random places in the sheet, all within 2.3 Å of the cell's middle, and relaxed 8 ways through, of which 1 had its minima relaxed in DFT. The minima and tops given here were then relaxed in r²SCAN+rVV10, with every atom free and the cell fixed, the tops by a climbing elastic band. The atom was also dropped on any of the usual sites that those lacked in r²SCAN+rVV10 itself. The path is the lowest over all those hops, which may be joined through copies by symmetry. Hops that looked far lower than the highest weren't climbed. No path was tried on which the atom stays behind in place of one of the sheet's, so a lower route may exist.", "lab_check": "The barriers are unchecked, as we found no measured one for a metal's passage through a known opening. Against related measurements, mostly on supported sheets or bulk crystals, r²SCAN+rVV10 missed two of our marks. Taking a top under the free atom's energy plus 0.3 eV as passable, it gave 4 of 5 reported outcomes (3 of them inferred with DFT's help), but not the only one that was blocked, Au at bilayer silica. For K on graphene it gave a binding 46% (0.46 eV) stronger, and a height just over 7% lower, than those on graphite, against marks of 25% and 7%. It met our marks on 6 bond lengths in graphene's holes (1.2% off on average; 4 are EXAFS fits of N-doped carbon powders) and on adatoms' sites and magnetism (5 of 6 right, but not Co's site).", "known_errors": "The search can miss a lower path or minimum. A second one, with other random starts and twice the effort, moved 5 of 58 random cases' barriers by over 0.1 eV: one down by 0.4 eV (53%), and four up by 8 to 14%. Another learned potential led DFT to a barrier over 0.1 eV lower in 2 of 27 (by 4 to 5%), and to such a deeper minimum in 1 of 28 (by 7% of its binding). Cells about twice as large moved 10 barriers by 0.05 eV on average (1.5% of their mean, but 45% of the smallest), and their binding energies by up to 7%, though the cases that depend most on the k-mesh weren't among them. In 4 cases VASP, on the same structures, differed by up to 0.02 eV in the barrier (at most 8%) and up to 0.13 eV in the binding energy (29% of that one).", "definitions": "A minimum counts if the guest has pulled none of the sheet's atoms from its place, or else only where no other was found. A landing is the lowest such one that an atom dropped from that side relaxed into, which can lie within the sheet, or at which the proposed paths stopped at over 0.5 Å from the middle on that side, if the way from there has the same top. A barrier is the path's top over that landing, so it leaves out the energy to get away again afterwards. The binding energy is the free atom's and the empty sheet's, less that of the deepest minimum that counts, which needn't lie on the path. A height is over the sheet's middle plane, as that lies about the atom. The solid metal is bcc Li.", "empty_sheet": {"cell": "B36N36", "unstrained_lattice_constant_A": 2.499, "faces_are_alike": true, "widest_straight_channel_radius_to_the_nuclei_A": 1.47, "buckling_A": 0.0, "cell_moment_muB": {"r²SCAN+rVV10": 0.0, "HSE06+rVV10": 0.0, "rev-vdW-DF2": 0.0, "RPBE": 0.0}, "highest_filled_and_lowest_empty_level_from_the_upper_vacuum_eV": {"r²SCAN+rVV10": [-6.12, -0.92], "HSE06+rVV10": [-6.66, -1.05]}}, "free_atom_moment_muB": {"r²SCAN+rVV10": 1.0, "HSE06+rVV10": 1.0, "rev-vdW-DF2": 1.0, "RPBE": 1.0}, "energies": {"barrier_from_above_eV": {"r²SCAN+rVV10": 5.98, "HSE06+rVV10": 6.05, "rev-vdW-DF2": 6.12, "RPBE": 6.22}, "binding_energy_eV": {"r²SCAN+rVV10": 0.15, "HSE06+rVV10": 0.14, "rev-vdW-DF2": 0.18, "RPBE": -0.06}, "top_over_the_free_atom_eV": {"r²SCAN+rVV10": 5.84, "HSE06+rVV10": 5.91, "rev-vdW-DF2": 5.94, "RPBE": 6.28}, "deepest_minimum_over_the_solid_metal_eV": {"r²SCAN+rVV10": 1.47}, "top_over_the_solid_metal_eV": {"r²SCAN+rVV10": 7.46}}, "agreement": {"barrier_from_above": "The 4 functionals span 0.24 eV (4% of r²SCAN+rVV10's value), and agree on the sign.", "binding_energy": "The 4 functionals span 0.24 eV (160% of r²SCAN+rVV10's value), and differ in sign.", "top_over_the_free_atom": "The 4 functionals span 0.44 eV (8% of r²SCAN+rVV10's value), and agree on the sign."}, "rates": {"about": "log₁₀ of the passages a second of an atom at the upper landing, by Arrhenius's law with an assumed, and not calculated, attempt frequency of 10¹³ per second. It leaves out getting away on the far side, and the atom's leaving by easier ways.", "at_100_C": {"r²SCAN+rVV10": -67.8, "HSE06+rVV10": -68.7, "rev-vdW-DF2": -69.7, "RPBE": -71.0, "spread_in_decades": 3.2}, "at_400_C": {"r²SCAN+rVV10": -31.8, "HSE06+rVV10": -32.3, "rev-vdW-DF2": -32.8, "RPBE": -33.6, "spread_in_decades": 1.8}}, "landing_from_above": {"height_A": 2.48, "nearest_neighbours_A": {"N": [2.44]}, "guest_hirshfeld_moment_muB": 0.75, "guest_bader_charge_e": 0.18, "largest_move_of_a_sheet_atom_A": 0.07, "cell_moment_muB": {"r²SCAN+rVV10": 1.0, "HSE06+rVV10": 1.0, "rev-vdW-DF2": 1.0, "RPBE": 1.0}, "highest_filled_and_lowest_empty_level_from_the_upper_vacuum_eV": {"r²SCAN+rVV10": [-2.93, -1.73], "HSE06+rVV10": [-3.08, -1.74]}}, "top_of_the_path": {"height_A": -0.06, "nearest_neighbours_A": {"N": [1.57, 1.57, 1.6], "B": [1.68, 1.68, 1.69]}, "guest_hirshfeld_moment_muB": 0.06, "guest_bader_charge_e": 0.8, "largest_move_of_a_sheet_atom_A": 0.71, "cell_moment_muB": {"r²SCAN+rVV10": 1.0, "HSE06+rVV10": 1.0, "rev-vdW-DF2": 1.0, "RPBE": 1.0}, "highest_filled_and_lowest_empty_level_from_the_upper_vacuum_eV": {"r²SCAN+rVV10": [-3.08, -1.11], "HSE06+rVV10": [-3.43, -1.09]}, "energy_of_bending_the_sheet_alone_eV": 4.02}, "path": {"about": "From above to below, in r²SCAN+rVV10. Energies count from the landing from above, and the images' include the smearing's entropy.", "steps": [{"minimum_eV": 0.0, "height_A": 2.48, "nearest_neighbours_A": {"N": [2.44]}}, {"hop": "climbed", "top_eV": 5.98, "images_height_A": [2.48, 2.41, 1.91, 0.96, -0.06, -1.06, -1.92, -2.43, -2.48], "images_eV": [0.0, 0.04, 0.23, 2.14, 5.98, 1.99, 0.14, 0.04, 0.0], "images_cell_moment_muB": [1.0, 1.0, 1.0, 1.0, 1.0, 1.0, 1.0, 1.0, 1.0]}, {"minimum_eV": 0.0, "height_A": -2.48, "nearest_neighbours_A": {"N": [2.44]}}]}, "structures": {"about": "Cartesian positions in Å, from r²SCAN+rVV10, of the guest and of 24 of the sheet's atoms about its way.", "cell": [[15.296, 0.0, 0.0], [-7.648, 13.247, 0.0], [0.0, 0.0, 14.0]], "empty": ["B 0.00 1.47 0.00", "N 1.27 0.74 0.00", "B -1.27 3.68 0.00", "N 0.00 2.94 0.00", "B 2.55 -2.94 0.00", "B 1.27 -0.74 0.00", "N 2.55 -1.47 0.00", "B 2.55 1.47 0.00", "N 3.82 0.74 0.00", "B 1.27 3.68 0.00", "N 2.55 2.94 0.00", "B 3.82 -0.74 0.00", "N -3.82 0.74 0.00", "B -2.55 -2.94 0.00", "N -1.27 -3.68 0.00", "B -3.82 -0.74 0.00", "N -2.55 -1.47 0.00", "B -2.55 1.47 0.00", "N -1.27 0.74 0.00", "N -2.55 2.94 0.00", "B 0.00 -2.94 0.00", "N 1.27 -3.68 0.00", "B -1.27 -0.74 0.00", "N 0.00 -1.47 0.00"], "landing_from_above": ["Li 0.00 -1.47 2.51", "B 0.00 1.47 0.00", "N 1.28 0.74 0.00", "B -1.28 3.68 0.00", "N 0.00 2.94 0.00", "B 2.55 -2.95 0.00", "B 1.29 -0.73 0.01", "N 2.55 -1.47 0.00", "B 2.55 1.47 0.00", "N 3.83 0.74 0.00", "B 1.28 3.68 0.00", "N 2.55 2.94 0.00", "B 3.83 -0.73 0.00", "N -3.83 0.74 0.00", "B -2.55 -2.95 0.00", "N -1.27 -3.68 0.00", "B -3.83 -0.73 0.00", "N -2.55 -1.47 0.00", "B -2.55 1.47 0.00", "N -1.28 0.74 0.00", "N -2.55 2.94 0.00", "B 0.00 -2.96 0.01", "N 1.27 -3.68 0.00", "B -1.29 -0.73 0.01", "N 0.00 -1.47 0.07"], "top_of_the_path": ["Li -0.06 -0.04 -0.21", "B -0.05 1.64 -0.09", "N 1.32 0.76 -0.06", "B -1.30 3.74 0.01", "N 0.00 3.04 0.00", "B 2.58 -3.00 0.01", "B 1.39 -0.86 -0.09", "N 2.63 -1.52 0.00", "B 2.57 1.49 0.00", "N 3.84 0.73 0.03", "B 1.29 3.72 0.03", "N 2.55 2.96 0.03", "B 3.87 -0.74 0.03", "N -3.85 0.75 -0.07", "B -2.57 -2.97 -0.06", "N -1.28 -3.71 -0.07", "B -3.86 -0.74 -0.06", "N -2.64 -1.52 -0.16", "B -2.60 1.53 -0.09", "N -1.34 0.87 -0.22", "N -2.57 3.00 0.00", "B 0.03 -3.02 -0.09", "N 1.31 -3.73 0.00", "B -1.47 -0.85 -0.67", "N 0.08 -1.60 -0.22"]}, "run_times": ["relaxation with r²SCAN+rVV10 in our DFT code (2 atoms): 4 s on 8 vCPUs (AMD EPYC).", "starting structures, relaxed by the learned potential PET-MAD-S 1.6 (72 atoms): 57 s on 4 vCPUs (AMD EPYC).", "r²SCAN+rVV10 relaxations in our DFT code, with searches for lower electronic states, 7 runs (72 to 73 atoms): 24 to 75 s each on 16 vCPUs (AMD EPYC).", "a search for resting places and paths, by the learned potential PET-MAD-S 1.6 (73 atoms): 554 s on 8 vCPUs (AMD EPYC).", "r²SCAN+rVV10 climbing elastic band in our DFT code, with a search for lower electronic states at its top (73 atoms): 545 s on 16 vCPUs (AMD EPYC).", "single points in our DFT code, with searches for lower electronic states, by r²SCAN+rVV10, rev-vdW-DF2, RPBE, 4 runs (1 to 73 atoms): 37 to 81 s each on 16 vCPUs (AMD EPYC).", "HSE06+rVV10 single point in our DFT code, started from r²SCAN+rVV10's, with searches for lower electronic states, 3 runs (1 to 73 atoms): 12 to 19 s each on one H100.", "single points in our DFT code, with searches for lower electronic states, by r²SCAN+rVV10 (72 atoms): 17 s on 16 vCPUs (AMD EPYC).", "HSE06+rVV10 single point in our DFT code, started from r²SCAN+rVV10's, with searches for lower electronic states (72 atoms): 16 s on one H200.", "r²SCAN+rVV10 relaxation of the solid metal in our DFT code (1 atoms): 8 s on 8 vCPUs (AMD EPYC)."]}